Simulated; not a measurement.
{"formula": "CsLaP4O12", "space_group": "P2_1", "property": "second-order optical susceptibility", "method": {"name": "r²SCAN perturbation theory to third order, for the electrons at low frequency with the ions held", "program": "The DFT code, with our own scripts for the figures over directions", "known_error": "In our tests on 17 crystals with gaps over 1.5 eV in r²SCAN, a main entry was typically 15% from the one measured with infrared light and at worst 3 times it, in NaNO₂, and small entries were far rougher."}, "notes": ["The response has local fields but no excitons, and keeps r²SCAN's own gap, which is about 6.1 eV on its k-mesh, though a mesh can miss the band edges.", "d is half of χ⁽²⁾, in Voigt's notation with x along a, y along b and z normal to both. Symmetry, and Kleinman's at low frequency, gives the entries that aren't listed, and all change sign in the inverted crystal.", "A powder's d is Kurtz and Perry's root mean square over orientations, which ignores phase matching. The largest d is a size, without its sign.", "Miller's ratio is the powder's d over the cube of the mean linear susceptibility.", "The remaining notes are on the crystal's structure and ground state.", "The gap in r²SCAN is typically 20 to 30% too narrow, by our tests."], "structure": {"cell": {"a": 7.262, "b": 9.34, "c": 8.883, "beta": 99.41}, "sites": [["Cs", "2a", 0.173, 0.0025, 0.1777], ["La", "2a", 0.2968, 0.837, 0.6973], ["P", "2a", 0.1479, 0.4621, 0.5441], ["P", "2a", 0.1956, 0.41, 0.2278], ["P", "2a", 0.4158, 0.6111, 0.072], ["P", "2a", 0.4392, 0.2299, 0.6267], ["O", "2a", 0.0038, 0.8674, 0.8161], ["O", "2a", 0.0355, 0.8883, 0.4897], ["O", "2a", 0.1591, 0.5979, 0.6316], ["O", "2a", 0.2281, 0.4917, 0.3893], ["O", "2a", 0.2291, 0.5382, 0.1157], ["O", "2a", 0.2926, 0.3546, 0.6406], ["O", "2a", 0.3445, 0.2999, 0.2312], ["O", "2a", 0.3458, 0.0893, 0.5931], ["O", "2a", 0.3557, 0.6826, 0.924], ["O", "2a", 0.424, 0.783, 0.4676], ["O", "2a", 0.427, 0.0068, 0.9102], ["O", "2a", 0.4559, 0.7346, 0.1984]], "relaxed_in": "r²SCAN", "starting_structure": "a measured one from the Crystallography Open Database"}, "values": {"powder_d_pm_per_V": 0.19, "largest_d_with_pump_and_harmonic_polarised_alike_pm_per_V": 0.38, "light_polarised_for_that_d": "along b", "d_pm_per_V": {"d22": 0.38, "d23": -0.16, "d16": 0.09, "d14": 0.03}, "refractive_indices_for_light_polarised": {"along b": 1.556, "at θ = 6° from z and φ = 0° from x": 1.557, "at θ = 84° from z and φ = 180° from x": 1.563}, "miller_ratio_pm_per_V": 0.065}, "ground_state": {"method": "r²SCAN", "program": "dft", "energy_above_hull_meV_per_atom": 0, "magnetic_order": "none"}, "run_times": {"this_property": ["r²SCAN DFPT Raman tensors and χ⁽²⁾ with their ground state (36 atoms, 12 k-points, further k-points of its own for the field's response): 2.0 min on 16 vCPUs (Intel Xeon)."]}}